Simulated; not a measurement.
{"formula": "C17H20F2N4O3S", "space_group": "P1", "property": "electric field gradients and quadrupole couplings", "method": {"name": "r²SCAN+rVV10", "program": "dft", "known_error": "In our tests on 74 crystals, 83 quadrupole couplings of various elements lay typically 10% from the measured ones, and within 25% four times in five, though small ones can be far off."}, "notes": ["The gradients are for atoms at rest. Vzz is the tensor's principal value of largest size. A coupling is the size of eQVzz/h, for the isotope's tabulated quadrupole moment Q (Stone, IAEA, INDC(NDS)-0833, 2021). A site's number counts its element's sites in the structure's order.", "Our tests had no ²H, and no ¹⁴N in a molecule. Where water or a CH₃, NH₃ or NH₄ group turns, a measured coupling is an average, and can be far smaller.", "The remaining notes are on the crystal's structure and ground state.", "In a crystal of molecules, the gap in r²SCAN+rVV10 was typically 35 to 45% narrower than by G₀W₀ in our tests."], "caution": "Some of these results are doubtful; see the notes after them.", "values": {"sites": {"C1": {"Vzz_1e21_V_per_m2": 3.97, "asymmetry": 0.18}, "C2": {"Vzz_1e21_V_per_m2": 2.43, "asymmetry": 0.62}, "C3": {"Vzz_1e21_V_per_m2": -2.76, "asymmetry": 0.38}, "C4": {"Vzz_1e21_V_per_m2": 2.16, "asymmetry": 0.17}, "C5": {"Vzz_1e21_V_per_m2": 1.76, "asymmetry": 0.27}, "C6": {"Vzz_1e21_V_per_m2": 2.34, "asymmetry": 0.13}, "C7": {"Vzz_1e21_V_per_m2": 3.37, "asymmetry": 0.21}, "C8": {"Vzz_1e21_V_per_m2": 1.83, "asymmetry": 0.05}, "C9": {"Vzz_1e21_V_per_m2": 4.25, "asymmetry": 0.91}, "C10": {"Vzz_1e21_V_per_m2": 2.24, "asymmetry": 0.64}, "C11": {"Vzz_1e21_V_per_m2": 1.69, "asymmetry": 0.58}, "C12": {"Vzz_1e21_V_per_m2": -0.6, "asymmetry": 0.22}, "C13": {"Vzz_1e21_V_per_m2": 2.16, "asymmetry": 0.39}, "C14": {"Vzz_1e21_V_per_m2": 2.25, "asymmetry": 0.2}, "C15": {"Vzz_1e21_V_per_m2": -4.23, "asymmetry": 0.98}, "C16": {"Vzz_1e21_V_per_m2": 2.21, "asymmetry": 0.11}, "C17": {"Vzz_1e21_V_per_m2": 2.36, "asymmetry": 0.19}, "H1": {"Vzz_1e21_V_per_m2": 2.6, "asymmetry": 0.06, "isotope": "2H", "quadrupole_coupling_size_MHz": 0.18, "highest_NQR_line_MHz": 0.138}, "H2": {"Vzz_1e21_V_per_m2": 2.47, "asymmetry": 0.04, "isotope": "2H", "quadrupole_coupling_size_MHz": 0.17, "highest_NQR_line_MHz": 0.13}, "H3": {"Vzz_1e21_V_per_m2": 2.54, "asymmetry": 0.05, "isotope": "2H", "quadrupole_coupling_size_MHz": 0.176, "highest_NQR_line_MHz": 0.134}, "H4": {"Vzz_1e21_V_per_m2": 2.96, "asymmetry": 0.06, "isotope": "2H", "quadrupole_coupling_size_MHz": 0.204, "highest_NQR_line_MHz": 0.156}, "H5": {"Vzz_1e21_V_per_m2": 2.64, "asymmetry": 0.03, "isotope": "2H", "quadrupole_coupling_size_MHz": 0.182, "highest_NQR_line_MHz": 0.138}, "H6": {"Vzz_1e21_V_per_m2": 2.76, "asymmetry": 0.04, "isotope": "2H", "quadrupole_coupling_size_MHz": 0.19, "highest_NQR_line_MHz": 0.145}, "H7": {"Vzz_1e21_V_per_m2": 2.56, "asymmetry": 0.05, "isotope": "2H", "quadrupole_coupling_size_MHz": 0.177, "highest_NQR_line_MHz": 0.135}, "H8": {"Vzz_1e21_V_per_m2": 2.63, "asymmetry": 0.01, "isotope": "2H", "quadrupole_coupling_size_MHz": 0.182, "highest_NQR_line_MHz": 0.137}, "H9": {"Vzz_1e21_V_per_m2": 2.75, "asymmetry": 0.04, "isotope": "2H", "quadrupole_coupling_size_MHz": 0.19, "highest_NQR_line_MHz": 0.145}, "H10": {"Vzz_1e21_V_per_m2": 2.72, "asymmetry": 0.02, "isotope": "2H", "quadrupole_coupling_size_MHz": 0.188, "highest_NQR_line_MHz": 0.142}, "H11": {"Vzz_1e21_V_per_m2": 3.74, "asymmetry": 0.16, "isotope": "2H", "quadrupole_coupling_size_MHz": 0.258, "highest_NQR_line_MHz": 0.204}, "H12": {"Vzz_1e21_V_per_m2": 2.73, "asymmetry": 0.04, "isotope": "2H", "quadrupole_coupling_size_MHz": 0.188, "highest_NQR_line_MHz": 0.143}, "H13": {"Vzz_1e21_V_per_m2": 2.7, "asymmetry": 0.03, "isotope": "2H", "quadrupole_coupling_size_MHz": 0.186, "highest_NQR_line_MHz": 0.141}, "H14": {"Vzz_1e21_V_per_m2": 3.52, "asymmetry": 0.17, "isotope": "2H", "quadrupole_coupling_size_MHz": 0.243, "highest_NQR_line_MHz": 0.193}, "H15": {"Vzz_1e21_V_per_m2": 2.98, "asymmetry": 0.07, "isotope": "2H", "quadrupole_coupling_size_MHz": 0.206, "highest_NQR_line_MHz": 0.158}, "H16": {"Vzz_1e21_V_per_m2": 2.68, "asymmetry": 0.07, "isotope": "2H", "quadrupole_coupling_size_MHz": 0.185, "highest_NQR_line_MHz": 0.142}, "H17": {"Vzz_1e21_V_per_m2": 2.54, "asymmetry": 0.06, "isotope": "2H", "quadrupole_coupling_size_MHz": 0.176, "highest_NQR_line_MHz": 0.134}, "H18": {"Vzz_1e21_V_per_m2": 2.67, "asymmetry": 0.04, "isotope": "2H", "quadrupole_coupling_size_MHz": 0.184, "highest_NQR_line_MHz": 0.14}, "H19": {"Vzz_1e21_V_per_m2": 2.9, "asymmetry": 0.07, "isotope": "2H", "quadrupole_coupling_size_MHz": 0.2, "highest_NQR_line_MHz": 0.154}, "H20": {"Vzz_1e21_V_per_m2": 2.86, "asymmetry": 0.04, "isotope": "2H", "quadrupole_coupling_size_MHz": 0.198, "highest_NQR_line_MHz": 0.15}, "O1": {"Vzz_1e21_V_per_m2": 11.8, "asymmetry": 0.16, "isotope": "17O", "quadrupole_coupling_size_MHz": 7.28, "highest_NQR_line_MHz": 2.17}, "O2": {"Vzz_1e21_V_per_m2": 11.5, "asymmetry": 0.28, "isotope": "17O", "quadrupole_coupling_size_MHz": 7.11, "highest_NQR_line_MHz": 2.1}, "O3": {"Vzz_1e21_V_per_m2": -18.6, "asymmetry": 0.91, "isotope": "17O", "quadrupole_coupling_size_MHz": 11.5, "highest_NQR_line_MHz": 3.1}, "N1": {"Vzz_1e21_V_per_m2": -12.7, "asymmetry": 0.13, "Vzz_axis": "at 73° to its shortest bond (to C)", "isotope": "14N", "quadrupole_coupling_size_MHz": 6.28, "highest_NQR_line_MHz": 4.92}, "N2": {"Vzz_1e21_V_per_m2": -8.3, "asymmetry": 0.29, "Vzz_axis": "at 86° to its shortest bond (to N)", "isotope": "14N", "quadrupole_coupling_size_MHz": 4.1, "highest_NQR_line_MHz": 3.37}, "N3": {"Vzz_1e21_V_per_m2": 8.9, "asymmetry": 0.95, "Vzz_axis": "at 58° to its shortest bond (to C)", "isotope": "14N", "quadrupole_coupling_size_MHz": 4.4, "highest_NQR_line_MHz": 4.35}, "N4": {"Vzz_1e21_V_per_m2": -9.76, "asymmetry": 0.18, "Vzz_axis": "at 68° to the line to its nearest atom, an H", "isotope": "14N", "quadrupole_coupling_size_MHz": 4.83, "highest_NQR_line_MHz": 3.83}, "S": {"Vzz_1e21_V_per_m2": 6.82, "asymmetry": 0.05, "isotope": "33S", "quadrupole_coupling_size_MHz": 11.5, "highest_NQR_line_MHz": 5.73}, "F1": {"Vzz_1e21_V_per_m2": 27.5, "asymmetry": 0.14}, "F2": {"Vzz_1e21_V_per_m2": 27.5, "asymmetry": 0.16}}}, "structure": {"cell": {"a": 5.895, "b": 6.609, "c": 11.601, "alpha": 90.75, "beta": 87.62, "gamma": 66.5}, "sites": [["C", "1a", 0, 0, 0], ["C", "1a", 0.014, 0.6205, 0.1362], ["C", "1a", 0.0721, 0.2619, 0.2635], ["C", "1a", 0.0976, 0.2699, 0.7395], ["C", "1a", 0.123, 0.4075, 0.1954], ["C", "1a", 0.1611, 0.5208, 0.6019], ["C", "1a", 0.1668, 0.14, 0.8471], ["C", "1a", 0.1949, 0.7652, 0.9807], ["C", "1a", 0.2129, 0.4064, 0.703], ["C", "1a", 0.3771, 0.3036, 0.1646], ["C", "1a", 0.3774, 0.9102, 0.8202], ["C", "1a", 0.4303, 0.7782, 0.9293], ["C", "1a", 0.4556, 0.4371, 0.083], ["C", "1a", 0.4893, 0.958, 0.4728], ["C", "1a", 0.8731, 0.3613, 0.5666], ["C", "1a", 0.9247, 0.2473, 0.6677], ["C", "1a", 0.9881, 0.4976, 0.5311], ["H", "1a", 0.0631, 0.088, 0.0636], ["H", "1a", 0.124, 0.6817, 0.9167], ["H", "1a", 0.2308, 0.2288, 0.9103], ["H", "1a", 0.2567, 0.6246, 0.5776], ["H", "1a", 0.3055, 0.8281, 0.7573], ["H", "1a", 0.3532, 0.1154, 0.5074], ["H", "1a", 0.4949, 0.3584, -0.0041], ["H", "1a", 0.5017, 0.8586, 0.9936], ["H", "1a", 0.5338, 0.8307, 0.5372], ["H", "1a", 0.5746, 0.6149, 0.9078], ["H", "1a", 0.5709, 0.006, 0.699], ["H", "1a", 0.6212, 0.4594, 0.1078], ["H", "1a", 0.6573, -0.0268, 0.4396], ["H", "1a", 0.683, 0.9852, 0.8264], ["H", "1a", 0.8316, 0.1417, 0.6916], ["H", "1a", 0.8227, 1.0017, 0.0323], ["H", "1a", 0.8981, 0.6084, 0.066], ["H", "1a", 0.8985, 0.7606, 0.1923], ["H", "1a", 0.9063, 0.2624, 0.3065], ["H", "1a", 0.9479, 0.5805, 0.45], ["O", "1a", 0.1253, 0.8707, 0.3947], ["O", "1a", 0.5509, 0.6781, 0.3031], ["O", "1a", 0.9523, 0.1159, 0.8947], ["N", "1a", 0.2369, 0.6502, 0.0888], ["N", "1a", 0.2952, 0.0805, 0.2673], ["N", "1a", 0.4872, 0.1068, 0.208], ["N", "1a", 0.606, 0.9138, 0.7705], ["S", "1a", 0.3617, 0.869, 0.358], ["F", "1a", 0.3875, 0.4267, 0.7689], ["F", "1a", 0.7028, 0.3372, 0.4993]], "relaxed_in": "r²SCAN+rVV10", "starting_structure": "a measured one from the Crystallography Open Database"}, "ground_state": {"method": "r²SCAN+rVV10", "program": "dft", "energy_above_hull_meV_per_atom": 305, "magnetic_order": "none"}, "notes_on_the_results": {"notes": ["By Löwdin's projections, N1's p orbital along the axis of Vzz holds 1.72 electrons, and the two across it 1.11 each on average; N3's p orbital along the axis of Vzz holds 0.97 electrons, and the two across it 1.41 each on average; N4's p orbital along the axis of Vzz holds 1.79 electrons, and the two across it 1.23 each on average. These counts move charge from anions to cations, so they compare only between sites with like neighbours, and to about 0.03 electron. In our tests such counts followed large changes of a gradient, but not always those of about 10%.", "Where the asymmetry is near 1, Vzz's sign and axis say little.", "The remaining notes are on the crystal's structure and ground state.", "Its volume ends 6% smaller than in the measured structure from which it began. The calculation leaves out thermal and zero-point expansion."]}, "run_times": {"this_property": ["r²SCAN+rVV10 single point with electric field gradients (47 atoms, 120 k-points): 35 s on 16 vCPUs (AMD EPYC).", "r²SCAN+rVV10 single point (47 atoms, 120 k-points): 57 s on 16 vCPUs (Intel Xeon).", "Together these used 25 vCPU-minutes."]}}